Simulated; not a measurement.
{"formula": "CaTi2S4", "space_group": "P-1", "property": "plasma frequency and Fermi velocity", "method": {"name": "r²SCAN", "program": "The DFT code and BoltzTraP2 26.3.1", "known_error": "In our tests on 28 metals, its plasma frequencies missed the measured ones by 13% in the median and were mostly too high, most of all in the magnets Fe and FeSn, at 1.7 and 2.6 times the measured."}, "notes": ["BoltzTraP2 interpolated the bands from 1562 irreducible k-points. The sums over the Fermi surface are at 300 K, without spin–orbit coupling. The plasma frequency is Drude's, unscreened. All electrons are taken to have one mean free path λ, which isn't calculated. Correlations that make electrons heavier are left out.", "These are the figures of the magnetic order that is given, and can change much with that order.", "The remaining notes are on the crystal's structure and ground state.", "Without a U, r²SCAN can turn an insulating sulfide or selenide with moments into a metal, as r²SCAN did GaV₄S₈ in our tests, though most such metals had no gap in HSE06 either.", "r²SCAN can give a metal moments that are too large, or that the real one lacks, and can choose the wrong order."], "caution": "Some of these results are doubtful; see the notes after them.", "values": {"plasma_frequency_eV": 1.47, "rms_fermi_velocity_1e5_m_per_s": 3.13, "resistivity_times_mean_free_path_1e-16_ohm_m2": 75.8, "lowest_plasma_frequency_eV": 0.18, "highest_plasma_frequency_eV": 2.52, "resistivity_times_mean_free_path_along_best_axis_1e-16_ohm_m2": 26.3, "resistivity_times_mean_free_path_along_worst_axis_1e-16_ohm_m2": null}, "structure": {"cell": {"a": 6.846, "b": 7.029, "c": 7.046, "alpha": 61.54, "beta": 74.97, "gamma": 75.31}, "sites": [["Ca", "1a", 0, 0, 0], ["Ca", "1g", 0, 0.5, 0.5], ["Ti", "2i", 0.496, 0.2584, 0.754], ["Ti", "2i", 0.4993, 0.2665, 0.2439], ["S", "2i", 0.2749, 0.619, 0.1158], ["S", "2i", 0.2845, 0.6231, 0.616], ["S", "2i", 0.2858, 0.1175, 0.6185], ["S", "2i", 0.2901, 0.1198, 0.1203]], "relaxed_in": "r²SCAN", "starting_structure": "a calculated one from the Materials Project"}, "ground_state": {"method": "r²SCAN", "program": "dft", "energy_above_hull_meV_per_atom": 52, "magnetic_order": "antiferromagnetic"}, "notes_on_the_results": {"notes": ["The plasma frequency is 2.52 eV along c, 0.36 at 16° from [11−1] and 0.18 at 13° from [1−10], with a root mean square of 1.47. On their own k-mesh, these sums have 0.17 states per eV and atom at the Fermi level.", "The resistivity times λ is 26.3 × 10⁻¹⁶ Ω m² along c, 860 at 22° from the normal to the ac plane and 2600 at 13° from the normal to the bc plane, with a harmonic mean of 75.8. A product of over 999 isn't given as a value, since it is only rough, and the k-mesh's noise can make it far too low.", "A plasma frequency under 0.2 eV may be mostly the k-mesh's noise.", "Its free electrons move almost only along one direction. Such a metal often opens a gap by a Peierls distortion, which needs a larger cell or less symmetry than the relaxation allows.", "The remaining notes are on the crystal's structure and ground state.", "The crystal's relaxation began in space group P2/m with 7 atoms in the primitive cell, and didn't keep that symmetry.", "Against the structure on which the magnetic orders were first compared, the lowest one's relaxation shifts atoms by up to 0.10 Å."]}, "run_times": {"this_property": ["r²SCAN single point with band energies, 11 runs (28 atoms, 192 k-points, spin-polarised): from 95 s (bands at 74 k-points) to 4.1 min (bands at 320 k-points) on 16 vCPUs (AMD EPYC), summing to 28 min.", "BoltzTraP2, band interpolation and Boltzmann transport, 4 runs (28 atoms, 18 bands): from 3 s (74 irreducible k-points) to 14 s (1,562 irreducible k-points) on 4 vCPUs, summing to 24 s.", "Together these used 7.4 vCPU-hours."]}}